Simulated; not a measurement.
{"step": "SiHN(C(CH3)(NCH(CH3)2))(CH(CH3)2)* → iPr-amd* + SiH*", "abbreviations": {"iPr-amd": "N,N'-diisopropylacetamidinate, C8H17N2"}, "face": "Co(0001)", "about": "Part of a network of reactions for the thermal atomic layer deposition of Co on itself. The slab was cut from the crystal at rev-vdW-DF2's lattice (a = 2.478, c = 4.003 Å), and is 6.0 Å thick, with its lowest 50% of atoms held. It's a magnet in rev-vdW-DF2, with up to 1.7 μB on an atom, and the learned potentials that proposed its structures take no spin. In rev-vdW-DF2's tests of this slab with Cl, CO and an adatom, a finer k-mesh than the energies' moved an energy of adsorption by up to 0.02 eV (1.2%), a wider cell (where the site was the same) by 0.01 eV (0.7%), and more held layers by 0.02 eV (0.9%), where the percentages are of those energies' mean size. r²SCAN+rVV10 makes the clean slab a stronger magnet than rev-vdW-DF2 does (1.80 μB an atom against 1.67), and can stand apart on it: counted from CH₄ and H₂, it puts a C atom 0.67 eV higher, against at most 0.13 on the pure metals without spin.", "method": "Plane-wave PAW DFT in our DFT code. rev-vdW-DF2 made the structures and vibrations, from starts that learned potentials proposed, and r²SCAN+rVV10, optB88-vdW and RPBE are single points on those structures. optB88-vdW is close kin to rev-vdW-DF2, so their agreement shows little, and RPBE has no dispersion, so it binds large fragments too weakly. A star marks what is adsorbed. Each fragment is alone in its cell on a clean face, where a film that grows is crowded and rough. Energies are electronic, with no zero-point energy unless they say so. The slab is Co100, with its lowest 50 atoms held, in a cell of 1.33 nm² by 25 Å, with a dipole correction. Its k-mesh is 2×2 shifted for structures and 2×2 shifted for energies, which are extrapolated from a Gaussian smearing of 0.2 eV. Each energy had a search for lower electronic states. rev-vdW-DF2's also tested for a magnet, and the other methods have spin only where it found one. Wavenumbers are with the slab held still, so by the reduced mass the stretch of a bond to one of its atoms is too low, by up to about half where that atom is much the lighter. Reactants and products are each at their lowest found, and apart, from runs that aren't among those timed here. Atoms count as bonded within 1.22 times the sum of their covalent radii plus 0.1 Å, and hollows of different stacking aren't told apart.", "search": "The learned potential PET-MAD began 18 scans and 40 guesses with the bonds half made, and refined the lowest, which it also tried at 24 other places. Another learned potential climbed from 32 copies of the lowest tops. DFT tried 4 of the lowest paths, and a lower one may exist. Moves between sites and conformers are taken to be faster than the step. One calculator jumped between all these structures, which is the likely cause of any warning on its trajectory's energy.", "known_errors": ["Against 15 barriers of small molecules on Ru, Rh, Ir and NiAl, derived from measurements (three are those of functionals that match molecular beams, one of them RPBE), the mean absolute error was 0.41 eV (46% of the mean size) in rev-vdW-DF2, 0.50 (55%) in r²SCAN+rVV10, 0.35 (39%) in optB88-vdW and 0.16 (18%) in RPBE. On average rev-vdW-DF2 put the 7 from the gas 0.56 eV (77%) too low, the 5 splittings on the surface 0.29 eV (31%) too low and the 3 recombinations 0.28 eV (22%) too high. In rev-vdW-DF2, 29 differences between them of over 0.2 eV (0.87 on average) were 58% off, and 86% had the right sign. So rev-vdW-DF2 missed our pass mark (0.2 eV and 25%, with differences under 50% off and 85% right in sign). RPBE met it. Trends between faces are barely tested. No measured case had a halogen, a precursor or a large ligand, or was on Mo or a silicide.", "A random 162 steps were searched again on PET-MAD alone, about three times as hard and from another seed. In rev-vdW-DF2 its top was over 0.1 eV lower (about 14% of a typical barrier) in 24, and that much higher in 11. Only 10 of the lower ones were converged saddles that lead to the products, and those were at most 0.5 eV lower.", "As a test of the program alone, VASP made r²SCAN+rVV10 single points on the same structures for 1099 steps of smaller fragments without spin. Its barriers differed from our DFT code's by a mean 0.004 eV (0.6% of their mean size), and by at most 0.03."], "outcome": "The top is a saddle that was converged on DFT's forces, with a negative curvature along its mode. DFT relaxations from its two sides gave the structures before and after it. Those could stop at 0.05 eV/Å, so either may be a shelf and no true minimum.", "top_above_the_reactants_eV": {"rev-vdW-DF2": 0.35, "r²SCAN+rVV10": 0.34, "optB88-vdW": 0.35, "RPBE": 0.95, "range": "0.61 eV, 123% of their mean size (0.01 eV without RPBE)"}, "reaction_energy_eV": {"rev-vdW-DF2": -0.09, "r²SCAN+rVV10": -0.07, "optB88-vdW": -0.07, "RPBE": 0.43, "range": "0.52 eV, 315% of their mean size (0.02 eV without RPBE)", "signs": "differ, but only by RPBE's"}, "rates": {"about": "By transition-state theory, at kT/h over the highest in free energy of the top and the two sides, with no tunnelling, diffusion or count of equivalent paths. Where two fragments meet, a constant is per site, and is to be multiplied by both coverages. The adsorbate's atoms vibrate harmonically on a rigid slab, with imaginary modes and those under 50 cm⁻¹ raised to that, which understates the entropy of what is loosely bound.", "°C": [200, 300, 400], "forward": {"rev-vdW-DF2_zero_point_change_to_the_top_eV": -0.06, "rev-vdW-DF2_prefactor_over_the_top_at_300_°C_per_s": "1.9e+12", "log10_rate_constant_per_s": {"rev-vdW-DF2": [9.2, 9.7, 10.1], "r²SCAN+rVV10": [9.3, 9.8, 10.2], "optB88-vdW": [9.2, 9.7, 10.1], "RPBE": [2.7, 4.4, 5.6], "range": [6.6, 5.4, 4.6], "range_without_RPBE": [0.1, 0.1, 0.1]}}, "backward": {"rev-vdW-DF2_zero_point_change_to_the_top_eV": 0.0, "rev-vdW-DF2_prefactor_over_the_top_at_300_°C_per_s": "2.0e+12", "log10_rate_constant_per_s": {"rev-vdW-DF2": [7.7, 8.5, 9.0], "r²SCAN+rVV10": [8.0, 8.7, 9.3], "optB88-vdW": [7.9, 8.6, 9.2], "RPBE": [6.8, 7.8, 8.4], "range": [1.2, 0.9, 0.9], "range_without_RPBE": [0.3, 0.2, 0.3]}}}, "in_rev-vdW-DF2": {"apart": {"SiHN(C(CH3)(NCH(CH3)2))(CH(CH3)2)*": "N to 1 Co; Si to 4 Co; H to 1 Co", "iPr-amd*": "N to 2 Co; H to 1 Co; N to 1 Co", "SiH*": "Si to 3 Co"}, "along_the_path": {"before": {"eV_against_the_top_on_the_structures_mesh": -0.26, "parting_N17–Si18_Å": 1.92, "bonded": "N to 1 Co (×2); Si to 3 Co"}, "top": {"eV_against_the_top_on_the_structures_mesh": 0.0, "parting_N17–Si18_Å": 2.61, "bonded": "N to 1 Co (×2); Si to 4 Co"}, "after": {"eV_against_the_top_on_the_structures_mesh": -0.06, "parting_N17–Si18_Å": 3.29, "bonded": "N to 1 Co (×2); Si to 3 Co"}}, "at_the_top": {"bonds_to_the_slab_Å": {"N6–Co(s)": [1.97], "N17–Co(s)": [2.02], "Si18–Co(s)": [2.17, 2.17, 2.52, 2.68]}, "own_bonds_Å": {"C1–C5": 1.52, "C5–N6": 1.33, "N6–C7": 1.49, "C7–C9": 1.53, "C7–C13": 1.53, "C5–N17": 1.36, "Si18–H19": 1.51, "N17–C20": 1.49, "C20–C22": 1.52, "C20–C26": 1.53}, "bader_charge_e": -0.09, "bader_charges_e": {"C1": 0.02, "C5": 0.97, "N6": -1.09, "C7": 0.33, "C9": 0.02, "C13": 0.02, "N17": -1.08, "Si18": 1.02, "C20": 0.33, "C22": 0.0, "C26": 0.01}, "work_function_eV": {"clean": 5.22, "with_it": 3.88}, "d_band_centre_of_the_bonded_atoms_when_clean_eV": -1.39, "moment_of_the_cell_μB": {"clean": 165.6, "with_it": 163.57}, "largest_move_of_a_slab_atom_Å": 0.31, "wavenumbers_cm-1": "103i 50 58 76 90 109 120 151 158 166 174 177 211 225 235 245 291 330 340 344 371 387 416 436 448 468 493 497 574 610 679 767 802 861 876 888 900 928 930 984 1002 1014 1071 1103 1110 1115 1149 1159 1218 1275 1276 1303 1321 1339 1348 1349 1356 1369 1391 1407 1412 1416 1424 1427 1433 1443 1444 1466 1474 2053 2643 2730 2834 2925 2930 2953 2957 2961 2976 2987 2992 3008 3012 3016 3019 3021 3153", "structure_Å": "C1 0.00 0.00 4.39; H2 0.47 0.92 4.73; H3 0.60 -0.84 4.78; H4 -1.00 -0.06 4.85; C5 -0.11 -0.06 2.88; N6 0.34 0.93 2.12; C7 0.90 2.17 2.72; H8 1.14 2.81 1.83; C9 -0.12 3.04 3.47; H10 0.30 4.04 3.61; H11 -1.03 3.14 2.86; H12 -0.40 2.65 4.45; C13 2.27 2.00 3.39; H14 2.74 2.99 3.49; H15 2.23 1.55 4.39; H16 2.93 1.39 2.76; N17 -0.73 -1.13 2.31; Si18 -3.01 -0.06 1.66; H19 -3.13 0.00 3.16; C20 -0.91 -2.31 3.21; H21 -1.12 -1.93 4.22; C22 -2.11 -3.19 2.89; H23 -3.05 -2.63 2.80; H24 -1.95 -3.78 1.96; H25 -2.23 -3.94 3.69; C26 0.37 -3.15 3.26; H27 1.26 -2.54 3.48; H28 0.29 -3.94 4.02; H29 0.55 -3.64 2.28; Co(s) 0.26 0.93 0.15; Co(s) -1.02 -1.23 0.31; Co(s) -3.55 -1.31 -0.04; Co(s) -4.69 0.90 0.05; Co(s) -2.21 1.03 -0.04"}}, "notes": ["Whatever has over nine atoms other than H is in a wider cell than the rest. Each energy is taken against its own cell's clean slab."], "doubts": ["Some of these results are doubtful; see the notes after them."], "notes_on_the_results": {"doubts": ["SiHN(C(CH3)(NCH(CH3)2))(CH(CH3)2)* changes the cell's moment by -2.0 μB in rev-vdW-DF2, but by +0.3 in r²SCAN+rVV10, so their magnetic states may differ.", "The top changes the cell's moment by -2.0 μB in rev-vdW-DF2, but by +0.5 in r²SCAN+rVV10, so their magnetic states may differ."]}, "run_times": ["a search for a fragment's poses with the learned potential PET-MAD (129 atoms): 1,181 s on 16 vCPUs (AMD EPYC).", "a search for a step's saddles with the learned potential PET-MAD (129 atoms): 1,222 s on 16 vCPUs (Intel Xeon).", "rev-vdW-DF2 search for a saddle and its ends in our DFT code, with the learned potential PET-MAD choosing the steps, 2 runs (129 atoms): 1,322 to 5,984 s each on 16 vCPUs (AMD EPYC, Intel Xeon).", "rev-vdW-DF2 relaxation of a slab in our DFT code (100 atoms): 225 s on 16 vCPUs (AMD EPYC).", "rev-vdW-DF2 single point on a slab in our DFT code, with a search for lower electronic states, 3 runs (100 to 129 atoms): 552 to 685 s each on 16 vCPUs (Intel Xeon).", "r²SCAN+rVV10 single point on a slab in our DFT code, with a search for lower electronic states, 2 runs (100 to 129 atoms): 836 to 985 s each on 16 vCPUs (Intel Xeon).", "optB88-vdW single point on a slab in our DFT code, with a search for lower electronic states, 2 runs (100 to 129 atoms): 289 to 1,382 s each on 16 vCPUs (AMD EPYC, Intel Xeon).", "RPBE single point on a slab in our DFT code, with a search for lower electronic states, 2 runs (100 to 129 atoms): 297 to 327 s each on 16 vCPUs (AMD EPYC).", "searches for saddles and their ends with a learned potential, and not DFT (129 atoms): 25 s on one shared H100.", "rev-vdW-DF2 force constants of an adsorbate by finite differences in our DFT code, 5 runs (129 atoms): 1,929 to 2,545 s each on 16 vCPUs (AMD EPYC)."]}